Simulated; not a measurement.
{"formula": "IrZn2Al", "space_group": "I4/mmm", "property": "relaxed structure and formation energy", "method": {"name": "r²SCAN", "program": "our DFT code", "known_error": "On alloys and other crystals with few anions or none in our tests, it missed measured formation enthalpies by 0.05 eV per atom and volumes by 1.5% on average. Its competing phases and elements may have used any of our builds. Put on one zero, their energies agreed within 0.13 meV per atom in nine of ten, but about one magnetic run in fifty ended in another state."}, "notes": ["A learned potential took the relaxation's first steps, and DFT finished it. No distortion of lower symmetry was looked for, except any that an order of spins or orbitals brings, so the crystal may be unstable against one.", "The values with spin–orbit coupling rest on a further run, with no atom moved. All the others leave it out. In our tests on six compounds, our DFT code and VASP differed by 0.01 eV per atom on average in the coupling's effect on the formation energy.", "The hull is built from a list of measured and predicted phases of these elements, in the same method. Most of those were relaxed by a learned potential and then loosely by DFT, which in a few left the potential's cell as it was.", "In our tests the cohesive energies of 22 transition metals missed by 0.4 eV per atom on average, and a compound carries its elements' errors in proportion.", "The states at the Fermi level are averaged over about 0.1 eV.", "The formation energy is relative to fcc Ir, hcp Zn and fcc Al.", "Our list of phases has no other structure of this formula, so none was compared."], "structure": {"cell": {"a": 3.676, "c": 8.099}, "sites": [["Ir", "2a", 0, 0, 0], ["Zn", "4d", 0, 0.5, 0.25], ["Al", "2b", 0, 0, 0.5]], "relaxed_in": "r²SCAN", "before_relaxation": {"source": "a calculated one from the Alexandria database", "space_group": "I4/mmm", "cell": {"a": 3.712, "c": 8.205}, "sites": [["Ir", "2a", 0, 0, 0], ["Zn", "4d", 0, 0.5, 0.25], ["Al", "2b", 0, 0, 0.5]]}}, "values": {"formation_energy_eV_per_atom": -0.451, "energy_above_hull_meV_per_atom": 75, "cohesive_energy_eV_per_atom": 3.87, "band_gap_eV": 0.0, "states_at_fermi_level_per_eV_per_atom": 0.22, "unenhanced_sommerfeld_coefficient_mJ_per_K2_per_mol_of_atoms": 0.52, "density_g_per_cm3": 10.62, "volume_Å3_per_atom": 13.68, "magnetic_order": "none", "formation_energy_with_spin_orbit_eV_per_atom": -0.436, "band_gap_with_spin_orbit_eV": 0.0, "states_at_fermi_level_with_spin_orbit_per_eV_per_atom": 0.23, "dimensions_of_bonding": 3, "is_polar": false, "nearest_neighbours_Å": {"Ir–Al": 2.6, "Zn–Zn": 2.6}, "neighbours": {"Ir": "4 Al at 2.60 Å and 8 Zn at 2.73 Å [cuboctahedron]", "Zn": "4 Zn at 2.60 Å, 4 Ir at 2.73 Å and 4 Al at 2.73 Å [cuboctahedron]", "Al": "4 Ir at 2.60 Å and 8 Zn at 2.73 Å [cuboctahedron]"}, "shortest_distances_of_other_pairs_Å": {"Ir–Ir": 3.68, "Al–Al": 3.68}, "lowest_mixture_of_other_formulas": [{"formula": "IrZn13", "space_group": "C2/m", "share_of_atoms": 0.538, "formation_energy_eV_per_atom": -0.122, "structure_is_by_analogy": true}, {"formula": "IrAl", "space_group": "Pm-3m", "share_of_atoms": 0.346, "formation_energy_eV_per_atom": -1.037, "structure_is_from": "the Materials Project"}, {"formula": "IrAl2", "space_group": "Cmcm", "share_of_atoms": 0.115, "formation_energy_eV_per_atom": -0.881, "structure_is_by_analogy": true}], "energy_above_that_mixture_meV_per_atom": 75}, "notes_on_the_results": {"notes": ["No lower state came from starting with parallel spins."]}, "run_times": {"relaxation_and_ground_state": ["The learned potential PET-MAD, first guess at the structure, which DFT may not use (4 atoms): 13 s on 4 vCPUs (Intel Xeon).", "Our DFT code, r²SCAN single point, 4 runs (4 atoms): from 4 s (144 k-points, spin-polarised) to 8 s (600 k-points, spin-polarised, light settings) on 4 vCPUs (AMD EPYC), summing to 24 s.", "Our DFT code, r²SCAN relaxation (4 atoms, 800 k-points, 4 steps): 7 s on 4 vCPUs (AMD EPYC).", "Our DFT code, r²SCAN relaxation (4 atoms, 3,888 k-points, 4 steps): 8 s on 16 vCPUs (AMD EPYC).", "Our DFT code, r²SCAN single point with band energies (4 atoms, 864 k-points, bands at 336 k-points): 11 s on 4 vCPUs (AMD EPYC).", "Our DFT code, r²SCAN single point with density of states (4 atoms, 3,087 k-points): 16 s on 4 vCPUs (AMD EPYC).", "Our DFT code, r²SCAN+SOC single point with density of states (4 atoms, 3,087 k-points): 14 s on 16 vCPUs (AMD EPYC).", "Together these used 11 vCPU-minutes."]}}